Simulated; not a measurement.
{"formula": "NiMoO4", "space_group": "P2/c", "property": "phonon spectrum", "method": {"name": "harmonic phonons by finite displacements in r²SCAN+U", "program": "Our DFT code for the forces and phonopy 4.13 for the dynamical matrices, with our own scripts for the force constants, their interpolation and the sums", "known_error": "In our tests of r²SCAN, 11 of 136 crystals with a measured structure had an imaginary mode, and in 7 crystals whose lowest mode was at 20i to 73i cm⁻¹, VASP's lay within 9 cm⁻¹ of it. Those tests had phonopy's usual interpolation, and not this one, which hasn't been tested against measurement. It's least sure for the softest sound waves, which it can make too stiff or too soft, above all in layers, chains or molecules."}, "notes": ["The LO–TO splitting is from Born charges and ε∞ found by perturbation theory in our DFT code with PBEsol+U, on the crystal as relaxed in PBEsol+U, so the longitudinal modes and the highest frequency are less sure than the rest.", "The optical frequencies at Γ are without the shift of the longitudinal modes.", "The zone's boundary is listed only where a wave doubles the cell.", "A negative frequency is an imaginary one.", "Wavevectors q are in the reciprocal axes of the conventional cell.", "The remaining notes are on the crystal's structure and ground state.", "In our tests on oxides of divalent Mn or Ni, the gap in r²SCAN with a U was mostly too narrow, by up to 1.8 eV.", "r²SCAN+U can choose the wrong magnetic order, or give one to a crystal that really has none."], "caution": "Some of these results are doubtful; see the notes after them.", "structure": {"cell": {"a": 4.603, "b": 5.687, "c": 4.871, "beta": 90.78}, "sites": [["Ni", "2e", 0, 0.161, 0.25], ["Mo", "2f", 0.5, 0.6862, 0.25], ["O", "4g", 0.2425, 0.1219, 0.9055], ["O", "4g", 0.2798, 0.3922, 0.4341]], "relaxed_in": "r²SCAN+U (U = 2.4 eV on Ni and 2.7 eV on Mo)", "starting_structure": "a calculated one from the Materials Project"}, "values": {"has_imaginary_modes": null, "highest_frequency_cm-1": 888, "optical_frequencies_at_gamma_cm-1": [109, 175, 188, 195, 211, 219, 230, 236, 236, 254, 278, 304, 316, 318, 326, 334, 354, 366, 392, 414, 434, 440, 494, 498, 528, 561, 648, 655, 690, 732, 759, 824, 865], "highest_longitudinal_frequency_at_gamma_cm-1": 876, "frequencies_at_zone_boundary_cm-1": {"q = (0, 1/2, 0)": [-7, 101, 114, 130, 162, 181, 196, 203, 217, 221, 240, 245, 259, 291, 299, 309, 313, 335, 360, 360, 389, 391, 417, 432, 448, 475, 508, 534, 566, 651, 697, 729, 741, 752, 859, 876], "q = (1/2, 0, 0)": [74, 116, 125, 148, 182, 187, 190, 199, 207, 235, 236, 246, 260, 286, 288, 293, 296, 327, 344, 358, 360, 408, 424, 427, 440, 453, 501, 531, 616, 648, 666, 673, 739, 833, 835, 888], "q = (0, 0, 1/2)": [113, 113, 139, 139, 169, 169, 210, 210, 215, 215, 244, 244, 262, 262, 301, 301, 329, 329, 355, 355, 385, 385, 415, 415, 456, 456, 522, 522, 659, 659, 680, 680, 798, 798, 841, 841], "q = (1/2, 1/2, 0)": [113, 117, 134, 136, 160, 171, 198, 214, 217, 235, 236, 253, 267, 270, 270, 304, 305, 326, 342, 372, 387, 396, 410, 427, 453, 457, 487, 539, 633, 661, 662, 668, 752, 815, 854, 856], "q = (1/2, 0, 1/2)": [120, 120, 135, 135, 174, 174, 196, 196, 241, 241, 245, 245, 257, 257, 308, 308, 327, 327, 344, 344, 382, 382, 420, 420, 449, 449, 531, 531, 622, 622, 684, 684, 784, 784, 853, 853], "q = (0, 1/2, 1/2)": [123, 123, 163, 163, 167, 167, 196, 196, 230, 230, 240, 240, 271, 271, 290, 290, 321, 321, 367, 367, 398, 398, 411, 411, 458, 458, 517, 517, 637, 637, 679, 679, 771, 771, 860, 860], "q = (1/2, 1/2, 1/2)": [128, 128, 153, 153, 160, 160, 171, 171, 245, 245, 255, 255, 269, 269, 311, 311, 333, 333, 347, 347, 379, 379, 407, 407, 469, 469, 517, 517, 616, 616, 705, 705, 771, 771, 847, 847]}, "dispersion_cm-1": {"(ζ, 0, 0)": {"ζ = 0": [0, 0, 0, 109, 175, 188, 198, 211, 219, 236, 236, 243, 256, 301, 304, 318, 326, 329, 334, 354, 366, 392, 414, 434, 452, 494, 498, 528, 575, 648, 655, 690, 759, 824, 862, 865], "ζ = 1/4*": [43, 74, 113, 122, 162, 195, 199, 209, 221, 224, 232, 245, 263, 296, 300, 308, 314, 320, 328, 357, 370, 409, 410, 431, 447, 474, 499, 529, 593, 649, 664, 681, 747, 831, 842, 882], "ζ = 1/2": [74, 116, 125, 148, 182, 187, 190, 199, 207, 235, 236, 246, 260, 286, 288, 293, 296, 327, 344, 358, 360, 408, 424, 427, 440, 453, 501, 531, 616, 648, 666, 673, 739, 833, 835, 888]}, "(0, ζ, 0)": {"ζ = 0": [0, 0, 0, 109, 175, 188, 195, 211, 219, 230, 236, 245, 254, 278, 304, 316, 318, 334, 334, 366, 385, 392, 414, 440, 449, 494, 526, 528, 561, 648, 690, 732, 739, 759, 865, 870], "ζ = 1/4*": [-12, 61, 94, 111, 160, 185, 203, 212, 221, 225, 236, 245, 254, 284, 301, 316, 321, 327, 335, 376, 386, 392, 415, 434, 448, 486, 516, 532, 564, 649, 693, 730, 740, 756, 862, 874], "ζ = 1/2": [-7, 101, 114, 130, 162, 181, 196, 203, 217, 221, 240, 245, 259, 291, 299, 309, 313, 335, 360, 360, 389, 391, 417, 432, 448, 475, 508, 534, 566, 651, 697, 729, 741, 752, 859, 876]}, "(0, 0, ζ)": {"ζ = 0": [0, 0, 0, 109, 175, 188, 195, 211, 219, 231, 236, 236, 276, 298, 304, 318, 326, 334, 354, 366, 368, 392, 414, 434, 443, 494, 498, 528, 648, 655, 689, 690, 759, 807, 824, 865], "ζ = 1/4*": [62, 70, 122, 144, 164, 181, 185, 192, 219, 220, 246, 259, 269, 290, 298, 306, 316, 341, 354, 359, 381, 390, 402, 432, 446, 478, 508, 527, 650, 664, 677, 689, 773, 807, 828, 858], "ζ = 1/2": [113, 113, 139, 139, 169, 169, 210, 210, 215, 215, 244, 244, 262, 262, 301, 301, 329, 329, 355, 355, 385, 385, 415, 415, 456, 456, 522, 522, 659, 659, 680, 680, 798, 798, 841, 841]}}, "density_of_states": {"bin_width_cm-1": 50, "percent_of_modes": [0, 2, 8, 10, 12, 9, 11, 9, 8, 5, 5, 1, 3, 6, 2, 3, 3, 4], "percent_imaginary": "<0.1"}, "mean_frequency_cm-1": null, "zero_point_energy_meV_per_atom": null, "vibrational_entropy_J_per_K_mol_atoms": null, "isochoric_heat_capacity_J_per_K_mol_atoms": null}, "measured": ["Measured: highest zone-centre phonon 852 cm⁻¹ (polycrystal, 295 K, Raman spectroscopy)."], "ground_state": {"method": "r²SCAN+U", "program": "our DFT code", "energy_above_hull_meV_per_atom": 0, "magnetic_order": "antiferromagnetic"}, "notes_on_the_results": {"notes": ["The force constants are from frozen waves at 8 distinct wavevectors, on a superlattice that is at least 9 Å across. One more wave was calculated, where the interpolation was imaginary.", "For the interpolation, each force constant, apart from the dipoles' part, which is summed by Ewald's method, is shared among its pair's periodic images, with weights that fall as the seventh power of their distance, and the shares are then adjusted to meet Born and Huang's conditions of rotational invariance and zero stress. That leaves the modes at the superlattice's own wavevectors as they were calculated.", "Calculated apart, the lowest mode is 6i cm⁻¹ at q = (0, 2/5, 0), where the interpolation gives 9i.", "It isn't settled whether any mode is imaginary. The lowest calculated mode is 7i cm⁻¹ at q = (0, 1/2, 0). That mode's stiffness is within the calculation's noise of zero. It has 61% of its kinetic energy on Mo, 25% on Ni and 14% on O, and moves the atoms mostly along a. Mo moves furthest.", "The sums over the modes don't count as values, since they need every mode to be real, which is in doubt. With every imaginary mode taken as a real one of the same size, the sums over the zone give a mean frequency of 392 cm⁻¹, a zero-point energy of 72.9 meV per atom, and at 298 K an entropy of 17.1 and a heat capacity of 18.3 J/(K·mol of atoms). The lowest gap in the spectrum runs from 539 to 561 cm⁻¹.", "The forces are those of its calculated antiferromagnetic order at 0 K.", "The dispersion's lines are in the reciprocal axes of the conventional cell, and run from Γ up to the wave that doubles the primitive cell. A point with * is interpolated, which is least sure for the lowest branches, and can make a real mode imaginary, or an imaginary one real. At ζ = 0 the longitudinal modes have their shift for that direction. On a superlattice under 10 Å across, a low mode with * can be off by half or more, as one was in our test of HfVGe. A mode with * that lies below the lowest calculated one may be the interpolation's own error. Here the interpolation may well make the lowest modes too soft."]}, "run_times": {"this_property": ["Our DFT code, r²SCAN+U single point, 96 runs (spin-polarised): from 27 s (24 atoms, 128 k-points) to 23 min (120 atoms, 20 k-points) on 16 vCPUs, summing to 5.9 h.", "Our DFT code, PBEsol+U single point (24 atoms, 36 k-points, spin-polarised): 16 s on 4 vCPUs (AMD EPYC).", "Our DFT code, PBEsol+U single point (24 atoms, 150 k-points, spin-polarised): 14 s on 16 vCPUs (AMD EPYC).", "Our DFT code, PBEsol+U relaxation (24 atoms, 36 k-points, spin-polarised, 7 steps): 54 s on 16 vCPUs (Intel Xeon).", "Our DFT code, PBEsol+U single point with band energies, 3 runs (24 atoms, 150 k-points, spin-polarised): from 16 s (bands at 22 k-points) to 36 s (bands at 52 k-points) on 16 vCPUs (AMD EPYC), summing to 75 s.", "Our DFT code, PBEsol+U DFPT permittivity and Born charges with their ground state (24 atoms, 75 k-points, 144-point k-mesh for the field's response in a reduced basis, spin-polarised): 7.3 min on 16 vCPUs (Intel Xeon).", "phonopy, phonon spectrum and thermal properties from given force constants (12 atoms): 3 s on 4 vCPUs (AMD EPYC).", "phonopy, phonon spectrum and thermal properties from given force constants (12 atoms): 40 s on 1 vCPU (Intel Xeon).", "phonopy, phonon density of states from given force constants (12 atoms): 10 s on 1 vCPU (Intel Xeon).", "phonopy, phonon dispersion from given force constants (12 atoms): 1 s on 1 vCPU (Intel Xeon).", "Together these used 98 vCPU-hours."]}}